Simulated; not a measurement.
{"formula": "C4H6CoN14", "space_group": "P-1", "property": "effective masses", "method": {"name": "r²SCAN+rVV10 without spin–orbit coupling or phonons, as the bare bands' conductivity masses, averaged over each edge's carriers at 300 K", "program": "The DFT code and BoltzTraP2 26.3.1"}, "notes": ["A carrier's mass is the harmonic mean over directions.", "The distance to the next band is the least at one k-point, among the states within 0.1 eV of the edge.", "The moments are held in their order, which a real crystal may have lost at 300 K. Another order, even of nearly the same energy, can halve or double a heavy mass.", "Values are capped at 50 mₑ. A heavier mass is only rough, and the interpolation's noise can make it far too light.", "The remaining notes are on the crystal's structure and ground state.", "r²SCAN makes azides too stable beside N₂. So an azide can seem stable though the real one would release energy by giving off N₂.", "Without a U, the gap in r²SCAN+rVV10 of a compound with moments on an open d shell can be several times too narrow.", "r²SCAN+rVV10 can choose the wrong magnetic order, or give one to a crystal that really has none."], "caution": "Some of these results are doubtful; see the notes after them.", "structure": {"cell": {"a": 6.559, "b": 8.867, "c": 9.338, "alpha": 76.11, "beta": 88.14, "gamma": 70.22}, "sites": [["Co", "1a", 0, 0, 0], ["Co", "1f", 0.5, 0, 0.5], ["C", "2i", 0.0121, 0.2311, 0.4286], ["C", "2i", 0.2302, 0.2465, 0.8798], ["C", "2i", 0.3284, 0.5225, 0.6618], ["C", "2i", 0.3891, 0.4772, 0.8261], ["N", "2i", 0.0446, 0.4731, 0.3527], ["N", "2i", 0.0974, 0.6088, 0.6267], ["N", "2i", 0.1135, 0.8897, 0.2203], ["N", "2i", 0.1347, 0.2679, 0.0977], ["N", "2i", 0.1367, 0.1836, 0.9944], ["N", "2i", 0.2189, 0.2126, 0.4418], ["N", "2i", 0.2225, 0.3788, 0.0491], ["N", "2i", 0.2333, 0.3651, 0.3935], ["N", "2i", 0.2634, 0.8897, 0.2853], ["N", "2i", 0.2957, 0.8674, 0.9184], ["N", "2i", 0.2824, 0.3678, 0.9118], ["N", "2i", 0.3167, 0.8821, 0.7909], ["N", "2i", 0.334, 0.8929, 0.6639], ["N", "2i", 0.4167, 0.8817, 0.3525], ["H", "2i", 0.0629, 0.8623, 0.5484], ["H", "2i", 0.2597, 0.2079, 0.7779], ["H", "2i", 0.3421, 0.5859, 0.8713], ["H", "2i", 0.3745, 0.4132, 0.6173], ["H", "2i", 0.4148, 0.6039, 0.6067], ["H", "2i", 0.4351, 0.5838, 0.1571]], "relaxed_in": "r²SCAN+rVV10", "starting_structure": "a measured one from the Crystallography Open Database"}, "values": {"electron_mass_mₑ": 12, "electron_masses_by_direction_mₑ": {"along [101]": 4.1, "at 20° from [10−1]": "over 50", "normal to the ac plane": "over 50"}, "electron_density_of_states_mass_mₑ": 9.4, "effective_density_of_conduction_states_at_300_K_per_cm3": 7.2e+20, "distance_to_the_next_conduction_band_of_its_spin_eV": 0.16, "hole_mass_mₑ": 24, "hole_masses_by_direction_mₑ": {"at 4° from [101]": 9.2, "at 24° from [10−1]": "over 50", "normal to the ac plane": "over 50"}, "hole_density_of_states_mass_mₑ": 13, "effective_density_of_valence_states_at_300_K_per_cm3": 1.1e+21, "distance_to_the_next_valence_band_of_its_spin_eV": 0.04}, "ground_state": {"method": "r²SCAN+rVV10", "program": "dft", "energy_above_hull_meV_per_atom": 370, "magnetic_order": "antiferromagnetic"}, "notes_on_the_results": {"notes": ["Electrons: 4.12 mₑ along [101], 150 at 20° from [10−1] and 2900 normal to the ac plane, with a harmonic mean of 12.0. Their density-of-states mass, with all bands and valleys, is 9.39 mₑ. At the edge's own wavevector, the next band of its spin lies 0.20 eV higher. Among the states within 0.1 eV of the edge, that vertical distance falls to about 0.16 eV.", "Holes: 9.21 mₑ at 4° from [101], 59 at 24° from [10−1] and 1600 normal to the ac plane, with a harmonic mean of 23.8. Their density-of-states mass, with all bands and valleys, is 12.5 mₑ. At the edge's own wavevector, the next band of its spin lies 0.11 eV lower. Among the states within 0.1 eV of the edge, that vertical distance falls to about 0.04 eV.", "The gap of these bands, 1.31 eV, is well under HSE06's, 3.63, but HSE06 can overstate the gaps of such compounds, so either may be the nearer.", "The magnetic cell is twice as large as the crystal's primitive cell. That folds the bands, so the next band can be the same one, brought from another wavevector.", "The remaining notes are on the crystal's structure and ground state.", "Its volume ends 5% smaller than in the measured structure from which it began."], "on_the_method": {"known_error": "We have no test on magnets or on bands as narrow as its electrons' and holes', whose masses depend strongly on the functional, and whose real carriers often hop as small polarons."}}, "run_times": {"this_property": ["r²SCAN+rVV10 single point with band energies, 5 runs (100 atoms, 48 k-points, spin-polarised): from 83 s (bands at 1 k-point) to 9.7 min (bands at 320 k-points) on 16 vCPUs (AMD EPYC), summing to 24 min.", "BoltzTraP2, band interpolation and Boltzmann transport (100 atoms, 18 bands, 224 irreducible k-points): 6 s on 4 vCPUs (Intel Xeon).", "Together these used 6.3 vCPU-hours."]}}